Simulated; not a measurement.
{"formula": "CsLiPuO3", "space_group": "P2_1/m", "property": "effective masses", "method": {"name": "r²SCAN without spin–orbit coupling or phonons, as the bare bands' conductivity masses, averaged over each edge's carriers at 300 K", "program": "The DFT code and BoltzTraP2 26.3.1", "known_error": "We have no test on magnets or on bands as narrow as its electrons', whose masses depend strongly on the functional, and whose real carriers often hop as small polarons."}, "notes": ["A carrier's mass is the harmonic mean over directions.", "The distance to the next band is the least at one k-point, among the states within 0.1 eV of the edge.", "A density-of-states mass is that of one band with both spins which would hold as many carriers.", "The moments are held in their order, which a real crystal may have lost at 300 K. Another order, even of nearly the same energy, can halve or double a heavy mass.", "Values are capped at 50 mₑ. A heavier mass is only rough, and the interpolation's noise can make it far too light.", "In reality an actinide's 5f bands are much changed by spin–orbit coupling and by correlation, which are left out, so the figures for any edge that is made of them are only a rough guide.", "Coordinates of k are in the reciprocal axes of the conventional cell.", "The remaining notes are on the crystal's structure and ground state.", "A partly filled 5f shell has several states in r²SCAN, and a calculation can end in one that is up to 0.1 eV per atom above the lowest, with another gap and another ranking of the magnetic orders.", "r²SCAN puts the filled 5f levels of plutonium too high and the empty ones too low, so the real gap may be much wider than r²SCAN's, as it was by 1.5 to 2 eV in our tests of three dioxides.", "r²SCAN can choose the wrong magnetic order, or give one to a crystal that really has none."], "caution": "Some of these results are doubtful; see the notes after them.", "structure": {"cell": {"a": 7.953, "b": 3.598, "c": 8.071, "beta": 110.7}, "sites": [["Cs", "2e", 0.2182, 0.25, 0.2638], ["Li", "2e", 0.0711, 0.25, 0.5954], ["Pu", "2e", 0.6814, 0.25, 0.1553], ["O", "2e", 0.153, 0.25, 0.8537], ["O", "2e", 0.5137, 0.25, 0.8622], ["O", "2e", 0.8303, 0.25, 0.4309]], "relaxed_in": "r²SCAN", "starting_structure": "a calculated one from the Alexandria database"}, "values": {"electron_mass_mₑ": 14, "electron_masses_by_direction_mₑ": {"along b": 5.6, "at 2° from [101]": 36, "along [10−1]": "over 50"}, "electron_density_of_states_mass_mₑ": 10, "effective_density_of_conduction_states_at_300_K_per_cm3": 8.1e+20, "conduction_bottom_at": "near k = (0.49, 0.25, −0.49)", "distance_to_the_next_conduction_band_of_its_spin_eV": 0.0, "distance_to_the_conduction_bottom_of_the_other_spin_eV": 1.19, "hole_mass_mₑ": 2.4, "hole_masses_by_direction_mₑ": {"along b": 0.81, "along [101]": 42, "at 2° from [10−1]": "over 50"}, "hole_density_of_states_mass_mₑ": 4.4, "effective_density_of_valence_states_at_300_K_per_cm3": 2.3e+20, "valence_top_at": "zone-boundary point k = (0.5, 0, 0)", "distance_to_the_next_valence_band_of_its_spin_eV": 0.21, "distance_to_the_valence_top_of_the_other_spin_eV": 2.06}, "ground_state": {"method": "r²SCAN", "program": "dft", "energy_above_hull_meV_per_atom": 0, "magnetic_order": "ferromagnetic", "kind_of_order_is_decided_in_this_method": false}, "notes_on_the_results": {"notes": ["Electrons, whose edge lies at a point near k = (0.49, 0.25, −0.49): 5.58 mₑ along b, 36.2 at 2° from [101] and 82 along [10−1], with a harmonic mean of 13.7. Their density-of-states mass, that of one band with both spins which would hold as many carriers as all their valleys do, is 10.2 mₑ. At the edge's own wavevector, the next band of its spin lies 0.25 eV higher. Among the states within 0.1 eV of the edge, that vertical distance falls to zero. The other spin's edge lies about 1.19 eV higher.", "Holes, whose edge lies at the zone-boundary point k = (0.5, 0, 0): 0.81 mₑ along b, 42.1 along [101] and 400 at 2° from [10−1], with a harmonic mean of 2.38. Their density-of-states mass, that of one band with both spins which would hold as many carriers as all their valleys do, is 4.42 mₑ. At the edge's own wavevector, the next band of its spin lies 0.30 eV lower. Among the states within 0.1 eV of the edge, that vertical distance falls to about 0.21 eV. The other spin's edge lies about 2.06 eV lower.", "The gap of these bands, 0.83 eV, is well under HSE06's, 2.69, so their edges may be other states than the real ones, or have other shapes.", "The remaining notes are on the crystal's structure and ground state.", "The ground state's moments on plutonium are the spins alone, without the orbital moments that spin–orbit coupling brings. The real moments on plutonium, and their order, may be quite different, or they may vanish.", "The magnetic order is undecided, since the lowest states are too close to rank with confidence."]}, "run_times": {"this_property": ["r²SCAN single point with band energies, 6 runs (12 atoms, 240 k-points, spin-polarised): from 21 s (bands at 2 k-points) to 95 s (bands at 320 k-points) on 16 vCPUs, summing to 4.5 min.", "BoltzTraP2, band interpolation and Boltzmann transport (12 atoms, 8 bands, 580 irreducible k-points): 8 s on 4 vCPUs (Intel Xeon).", "Together these used 73 vCPU-minutes."]}}